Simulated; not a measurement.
{"formula": "K2VOF5", "space_group": "Cm", "property": "band gap", "method": {"name": "HSE06, without phonons or spin–orbit coupling, but for the values that name the coupling", "program": "dft"}, "notes": ["HSE06's band edges were sought on its k-mesh, at points where the ground state's bands lie at or near their edges, and where its own levels pointed to a narrower gap. So a place that symmetry doesn't fix is usually taken from those bands, and is only rough.", "Coordinates of k are in the reciprocal axes of the conventional cell."], "values": {"band_gap_eV": 4.96, "gap_type": "indirect, but nearly direct", "valence_top_at": "zone-boundary point k = (0.5, 0.5, 0)", "conduction_bottom_at": "zone-boundary point k = (0, 0, 0.5)", "least_direct_gap_eV": 4.98, "least_direct_gap_at": "near k = (0.39, 0, −0.13)", "band_gap_with_spin_orbit_eV": 4.96}, "structure": {"cell": {"a": 5.964, "b": 10.342, "c": 4.793, "beta": 90.1}, "sites": [["K", "4b", 0, 0.1653, 0], ["V", "2a", 0.4907, 0, 0.4964], ["O", "2a", 0.27, 0, 0.3046], ["F", "2a", 0.7671, 0, 0.7299], ["F", "4b", 0.1389, 0.3714, 0.3059], ["F", "4b", 0.3881, 0.1245, 0.7414]], "relaxed_in": "r²SCAN", "starting_structure": "a calculated one from the Alexandria database"}, "ground_state": {"method": "r²SCAN", "program": "dft", "energy_above_hull_meV_per_atom": 45, "band_gap_eV": 3.29, "magnetic_order": "none"}, "notes_on_the_results": {"notes": ["Spin–orbit coupling doesn't change the gap in r²SCAN on this structure, and so is taken not to change HSE06's.", "The remaining notes are on the crystal's structure and ground state.", "The crystal lies 45 meV per atom above another structure of this formula, one from Alexandria in space group I4mm."], "on_the_method": {"known_error": "In our tests on 35 oxides of early transition metals to which it gave over 4 eV, HSE06's gap was always wider than the measured one, mostly an edge of absorption, by 1.0 eV on average."}}, "run_times": {"this_property": ["HSE06 single point with band energies (9 atoms, 32 k-points, bands at 4 k-points): 21 s on 16 vCPUs (Intel Xeon).", "r²SCAN+SOC single point with band energies (9 atoms, 64 k-points, with a search for the band edges over many further k-points): 26 s on 16 vCPUs (Intel Xeon).", "Together these used 13 vCPU-minutes.", "Of these, the runs added for a study of the band edges with spin–orbit coupling (methods run: r²SCAN+SOC) used 6.9 vCPU-minutes.", "A calculation may also rest on runs that weren't added for it."]}}